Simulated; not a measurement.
{"formula": "BaBr2", "space_group": "Pnma", "property": "an error bar on a formation energy", "method": {"name": "BEEF-vdW's ensemble, starting from the crystal as relaxed in r²SCAN+rVV10", "program": "VASP 6.6.1", "settings": {"compare": "elements"}, "run_in": "BEEF-vdW", "as_run": ["Energies in BEEF-vdW, by VASP. Each spread is one standard deviation over its ensemble of functionals, with the structures and densities held.", "The crystal was relaxed again in BEEF-vdW, and its volume grew by 8.5%."], "by_quantity": ["formation energy: BEEF-vdW, with its ensemble's spread"], "in_general": "The crystal, its elements and competing phases are relaxed in BEEF-vdW, a trained functional with an ensemble of variants (Wellendorff et al., 2012). Of our 124 nonmagnetic compounds, 65% had a measured enthalpy within one spread. BEEF-vdW's formation enthalpies were 0.18 eV per atom too shallow for insulators, 0.12 for carbides, nitrides and borides, and about right for intermetallics. The spread misses errors that all variants share, as in NiO. VASP gives the energies, their parts, forces and stresses, and ASE makes the ensemble's members from the parts. Our own scripts step the structures to their minima, take differences between phases, and work out the members' spread and shares."}, "notes": ["Energies in BEEF-vdW, by VASP. Each spread is one standard deviation over its ensemble of functionals, with the structures and densities held.", "It wasn't set against any competing phase."], "caution": "Some of these results are doubtful; see the notes after them.", "structure": {"cell": {"a": 8.232, "b": 4.932, "c": 9.921}, "sites": [["Ba", "4c", 0.2487, 0.25, 0.1199], ["Br", "4c", 0.0292, 0.25, 0.8294], ["Br", "4c", 0.1438, 0.25, 0.4312]], "relaxed_in": "r²SCAN+rVV10", "starting_structure": "a measured one from the Crystallography Open Database"}, "values": {"formation_energy_in_BEEF-vdW_in_eV_per_atom": "-2.329 (relaxed again to a volume 8% larger than its ground state's)", "spread_of_the_formation_energy_over_BEEF-vdW's_ensemble_in_eV_per_atom": "0.148 (relaxed again to a volume 8% larger than its ground state's)"}, "notes_on_the_results": {"notes": ["The crystal was relaxed again in BEEF-vdW, and its volume grew by 8.5%.", "Formation energy: −2.329 eV per atom, with a spread of 0.148, from bcc Ba (space group Im-3m) and solid Br₂ (space group Cmce).", "In BEEF-vdW the crystal relaxed again to a volume 8% larger than its ground state's. So a difference from a value for the ground state's structure may be partly the structure's."], "on_the_method": {"uncertainty_of_the_calculation": {"formation energy": "0.15 eV per atom"}}}, "run_times": {"this_calculation": ["VASP, BEEF-vdW single point (12 atoms, 12 k-points, light settings): 30 s on 16 vCPUs (AMD EPYC).", "The learned potential PET-OMat, finite-difference Hessian to precondition DFT's relaxation, 3 runs (12 atoms): 9 to 13 s each on 4 vCPUs (AMD EPYC), summing to 34 s.", "VASP, BEEF-vdW relaxation, 3 runs (12 atoms): from 2.9 min (12 k-points, 4 steps) to 4.4 min (54 k-points, 3 steps) on 16 vCPUs, summing to 11 min.", "VASP, BEEF-vdW single point with its error ensemble, 3 runs: from 15 s (1 atom, 12×12×12 k-mesh) to 1.9 min (12 atoms, 54 k-points) on 16 vCPUs (AMD EPYC), summing to 2.7 min.", "Together these used 3.8 vCPU-hours."]}}